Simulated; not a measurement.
{"formula": "Sc2TeO6", "space_group": "P321", "property": "piezoelectric response", "method": {"name": "r²SCAN, from the Berry phases and stresses of strained cells, the Born charges and the vibrations at Γ, at 0 K", "program": "dft", "known_error": "In our tests of r²SCAN on three crystals like wurtzite, d₃₃ was 2 to 20% from the measured one, and a soft crystal's coefficients, or those whose electrons' and atoms' parts largely cancel, can be much further off."}, "notes": ["The coefficients are the independent ones of one domain, in Voigt's notation, with x along a and y in the plane of a and b. e is for a held strain, and d for a free crystal.", "The values leave out spin–orbit coupling.", "The remaining notes are on the crystal's structure and ground state.", "The gap in r²SCAN is typically 20 to 30% too narrow, by our tests."], "structure": {"cell": {"a": 8.762, "c": 4.81}, "sites": [["Sc", "3e", 0.3708, 0, 0], ["Sc", "3f", 0.7064, 0, 0.5], ["Te", "1a", 0, 0, 0], ["Te", "2d", "1/3", "2/3", 0.4972], ["O", "6g", 0.0904, 0.2098, 0.2192], ["O", "6g", 0.1244, 0.5806, 0.2735], ["O", "6g", 0.2226, 0.4562, 0.7206]], "relaxed_in": "r²SCAN", "starting_structure": "a calculated one from the Materials Project"}, "values": {"largest_longitudinal_e_C_per_m2": 0.17, "largest_longitudinal_d_pC_per_N": 1.1, "largest_shear_d_pC_per_N": 2.2, "size_of_hydrostatic_d_pC_per_N": 0.0, "largest_longitudinal_g_mV_m_per_N": 8.2, "largest_thickness_coupling_k2_percent": 0.1, "largest_shear_thickness_coupling_k2_percent": 0.3, "largest_clamped_film_e31f_C_per_m2": 0.24, "largest_harvesting_figure_GPa": 0.4, "e_C_per_m2": {"e11": 0.17, "e14": 0.02}, "d_pC_per_N": {"d11": 1.1, "d14": 0.3}, "elastic_constants_GPa": {"C11": 271, "C12": 115, "C13": 130, "C33": 225, "C44": 81.5, "C14": -1.5}}, "ground_state": {"method": "r²SCAN", "program": "dft", "energy_above_hull_meV_per_atom": 0, "magnetic_order": "none"}, "notes_on_the_results": {"notes": ["The longitudinal e is largest in size along a, at +0.17 C/m². Of that, 0.00 comes from the electrons with the atoms held, and +0.17 from the atoms' shifts, to which the vibration at 322 cm⁻¹ (49% O and 48% Sc, by kinetic energy) gives +0.17.", "A plate's most nearly longitudinal thickness vibration has a coupling k² of up to 0.1%, with the plate's normal along a. Along it, the static permittivity with the cell held is 14.7, and the stiffness against stretching is 271 GPa. A shear thickness vibration's k² is up to 0.3%, with the normal along (x, y, z) = (0.00, 1.00, 0.07). Its motion is along (x, y, z) = (1.00, 0.00, 0.00), with an e of 0.17 C/m² in size and a stiffness at zero field of 77.4 GPa. The static permittivity along that normal is 14.7.", "In a film that its substrate holds in the plane, the transverse coefficient e₃₁,f, which is the charge on its faces for a stretch in the plane, is up to 0.24 C/m² in size, with the film's normal along a. With that normal, e₃₁,f is −0.24 C/m² for a stretch along (x, y, z) = (0.00, 0.99, −0.12), against −0.08 for one across that. Of the −0.24, +0.01 comes from the electrons with the atoms held, and −0.25 from the atoms' shifts, which follow the vibration at 322 cm⁻¹ (49% O and 48% Sc, by kinetic energy). The harvesting figure e₃₁,f²/ε is up to 0.4 GPa, with the normal along a, where the film's relative permittivity is 14.7.", "In size, the largest longitudinal d is 1.1 pC/N, along a. The largest voltage coefficient g of a plate with electrodes on its faces, which is d over the free crystal's permittivity, both along its normal, is 8.2 mV m/N, along a. The largest shear coefficient of any cut is 2.2 pC/N in size, with the field along (x, y, z) = (0.00, 1.00, 0.06), and the shear in a plane that contains the field. The crystal isn't polar, so an equal pressure on all sides gives no polarisation."]}, "run_times": {"this_property": ["r²SCAN DFPT Γ-point phonons, permittivity and Born charges with their ground state (27 atoms, 36 k-points, 36-point k-mesh for the density and further k-points of its own for the field's response): 86 s on 16 vCPUs (AMD EPYC).", "r²SCAN single point with Berry-phase polarisation, 5 runs (27 atoms, 45 k-points): 65 s to 1.9 min each on 4 vCPUs (AMD EPYC), summing to 8.3 min.", "Together these used 56 vCPU-minutes."]}}